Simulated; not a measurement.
{"formula": "MgMnIrO6", "space_group": "P-31c", "property": "relaxed structure and formation energy", "method": {"name": "r²SCAN+U (U = 1.7 eV on Mn)", "program": "our DFT code", "known_error": "On oxides and halides with a U in our tests, it missed measured formation enthalpies by 0.03 eV per atom and volumes by 1% on average. Its competing phases and elements may have used any of our builds. Put on one zero, their energies agreed within 0.13 meV per atom in nine of ten, but about one magnetic run in fifty ended in another state."}, "notes": ["A learned potential took the relaxation's first steps, and DFT finished it. No distortion of lower symmetry was looked for, except any that an order of spins or orbitals brings, so the crystal may be unstable against one.", "The values with spin–orbit coupling rest on a further run, with no atom moved and the spins started along c. All the others leave it out. In our tests on six compounds, our DFT code and VASP differed by 0.01 eV per atom on average in the coupling's effect on the formation energy.", "The hull is built from a list of measured and predicted phases of these elements, in the same method. Most of those were relaxed by a learned potential and then loosely by DFT, which in a few left the potential's cell as it was.", "The energies of the metals with a U, and of O₂, F₂ and Cl₂, each have a shift that is fitted to measured formation enthalpies.", "The formation energy is relative to hcp Mg, Mn's fitted energy, fcc Ir and O₂'s fitted energy.", "Our list of phases has no other structure of this formula, so none was compared.", "A non-collinear magnetic order, of which none was calculated, may be lower.", "The magnetic orders were compared without spin–orbit coupling, which is strong on Ir, and can change which is lowest.", "r²SCAN+U can choose the wrong magnetic order, or give one to a crystal that really has none."], "caution": "Some of these results are doubtful; see the notes after them.", "values": {"formation_energy_eV_per_atom": -1.544, "energy_above_hull_meV_per_atom": 152, "band_gap_eV": 0.0, "states_at_fermi_level_per_eV_per_atom": 0.14, "unenhanced_sommerfeld_coefficient_mJ_per_K2_per_mol_of_atoms": 0.33, "density_g_per_cm3": 6.91, "volume_Å3_per_atom": 9.81, "magnetic_order": "antiferromagnetic", "kind_of_order_is_decided_in_this_method": true, "net_moment_μB_per_formula_unit": 0.0, "formation_energy_with_spin_orbit_eV_per_atom": -1.555, "band_gap_with_spin_orbit_eV": 0.0, "states_at_fermi_level_with_spin_orbit_per_eV_per_atom": 0.26, "dimensions_of_bonding": 3, "is_polar": false, "nearest_neighbours_Å": {"Mn–O": 1.92, "Ir–O": 1.93, "Mg–O": 2.01}, "neighbours": {"Mg": "6 O at 2.01 Å [MgO₆ octahedron, angles 85 to 94°]", "Mn": "6 O at 1.92 Å [MnO₆ octahedron, angles 86 to 94°]", "Ir": "6 O at 1.93 Å [IrO₆ octahedron]", "O": "1 Mn at 1.92 Å, 1 Ir at 1.93 Å and 1 Mg at 2.01 Å"}, "shortest_distances_of_other_pairs_Å": {"Mg–Ir": 2.84, "Mg–Mn": 3.54, "Mn–Ir": 3.54}, "lowest_mixture_of_other_formulas": [{"formula": "MgIr2O6", "space_group": "P4_2/mnm", "share_of_atoms": 0.5, "formation_energy_eV_per_atom": -1.447, "structure_is_by_analogy": true}, {"formula": "Mg2Mn3O8", "space_group": "R-3m", "share_of_atoms": 0.361, "formation_energy_eV_per_atom": -2.27, "structure_is_by_analogy": true}, {"formula": "MnO2", "space_group": "P4_2/mnm", "share_of_atoms": 0.083, "formation_energy_eV_per_atom": -1.836, "structure_is_from": "the Materials Project"}, {"formula": "O2", "share_of_atoms": 0.056}], "energy_above_that_mixture_meV_per_atom": 152}, "structure": {"cell": {"a": 4.924, "c": 8.412}, "sites": [["Mg", "2c", "1/3", "2/3", 0.25], ["Mn", "2b", 0, 0, 0], ["Ir", "2d", "2/3", "1/3", 0.25], ["O", "12i", 0.0143, 0.3364, 0.6223]], "relaxed_in": "r²SCAN+U (U = 1.7 eV on Mn)", "before_relaxation": {"source": "a calculated one from the Alexandria database", "space_group": "P-31c", "cell": {"a": 5.033, "c": 8.631}, "sites": [["Mg", "2c", "1/3", "2/3", 0.25], ["Mn", "2b", 0, 0, 0], ["Ir", "2d", "2/3", "1/3", 0.25], ["O", "12i", 0.0164, 0.3463, 0.6245]]}}, "notes_on_the_results": {"notes": ["The states at the Fermi level are averaged over about 0.1 eV. Its bands overlap so little that this average may be what gives it most of them, so they and the Sommerfeld coefficient are only rough.", "Through its 6 O, Mg shares edges with 3 Ir, and corners with 6 Mn. Through its 6 O, Mn shares corners with 6 Mg and 6 Ir. Through its 6 O, Ir shares edges with 3 Mg, and corners with 6 Mn.", "In its magnetic order, a distortion shifts atoms by up to 0.01 Å, which is averaged out in the structure that is given.", "Occupations of the d shells' natural orbitals, out of 1 for each spin, with U = 1.7 eV on Mn: Mn, majority 0.99, 0.98 × 2, 0.49, 0.48 and minority 0.30 × 2, 0.16, 0.13, 0.11.", "The electrons with a U may settle in several states, and this is the lowest that a search found in this cell.", "It has no gap, as the valence and conduction bands overlap, by at least 0.05 eV.", "With spin–orbit coupling it has no gap, as the valence and conduction bands overlap by at least 0.11 eV. Without it there is none, as they overlap by at least 0.05 eV. The two overlaps come from different k-points, so a change in them needn't all be the coupling's.", "The crystal comes out as a metal with its U, which suits insulators: a U favours moments, and an order of charges or orbitals that would open a gap can be missed."]}, "run_times": {"relaxation_and_ground_state": ["The learned potential PET-OMat, first guess at the structure, which DFT may not use (18 atoms): 7 s on 4 vCPUs (Intel Xeon).", "Our DFT code, r²SCAN+U single point (18 atoms, 75 k-points, spin-polarised): 1.8 min on 4 vCPUs (AMD EPYC).", "Our DFT code, r²SCAN+U search for the lowest filling of the orbitals, 2 runs (spin-polarised, light settings): 8 s (18 atoms, 18 k-points) and 21 s (36 atoms, 12 k-points) on 4 vCPUs (AMD EPYC).", "Our DFT code, r²SCAN+U single point, 17 runs: from 11 s (18 atoms, 75 k-points, spin-polarised) to 49 s (36 atoms, 16 k-points, spin-polarised, light settings) on 4 vCPUs, summing to 6.5 min.", "Our DFT code, r²SCAN+U single point, 20 runs (spin-polarised): from 7 s (18 atoms, 196 k-points, light settings) to 4.2 min (36 atoms, 300 k-points) on 16 vCPUs, summing to 10 min.", "Our DFT code, r²SCAN+U relaxation, 4 runs (spin-polarised): from 20 s (18 atoms, 320 k-points, 8 steps) to 2.3 min (36 atoms, 128 k-points, 6 steps) on 16 vCPUs (AMD EPYC), summing to 3.9 min.", "Our DFT code, r²SCAN+U single point with band energies, 2 runs (36 atoms, 300 k-points, spin-polarised): 49 s (bands at 20 k-points) and 93 s (bands at 198 k-points) on 16 vCPUs (AMD EPYC).", "Our DFT code, r²SCAN+U single point with density of states (36 atoms, 54 k-points, 432-point k-mesh for the density of states, spin-polarised): 2.3 min on 16 vCPUs (Intel Xeon).", "Our DFT code, r²SCAN+U+SOC single point with density of states (36 atoms, 54 k-points, 432-point k-mesh for the density of states): 2.3 min on 16 vCPUs (AMD EPYC).", "Our DFT code, r²SCAN+U+SOC single point with band energies (36 atoms, 54 k-points, bands at 13 k-points): 58 s on 16 vCPUs (AMD EPYC).", "Together these used 6.4 vCPU-hours."]}}